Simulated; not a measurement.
{"formula": "YRu2RhGa4", "space_group": "R-3m", "property": "Bader charges", "method": {"name": "r²SCAN, with Bader's analysis of the density", "program": "our DFT code", "known_error": "In our tests on over 100 crystals, our DFT code's and VASP's mean charges of an element differed by 0.01 e in the median, and by about 0.3 e at most, in perchlorates, where our DFT code's match a calculation with all the electrons."}, "notes": ["Sites are numbered by element in the order of the structure's list, and are given only where an element's atoms differ by 0.05 e or more.", "A Bader charge is not an oxidation state: in a salt it's usually smaller, and in an alloy it also counts how the atoms share the space.", "Our own script averages the atoms' charges, and gives any maximum of the density on a bond between two like atoms of a non-metal or metalloid to those atoms.", "Electrons between the atoms, as in an electride, count as an atom's unless the density has a maximum there."], "values": {"mean_charges_e": {"Y": 1.71, "Ru": -0.88, "Rh": -0.71, "Ga": 0.19}, "charges_of_unlike_sites_e": {"Ga1": 0.51, "Ga2": -0.14}, "mean_basin_volumes_Å3": {"Y": 15.8, "Ru": 20.1, "Rh": 16.1, "Ga": 14.3}}, "structure": {"cell": {"a": 4.208, "c": 25.311}, "sites": [["Y", "3a", 0, 0, 0], ["Ru", "6c", 0, 0, 0.2385], ["Rh", "3b", 0, 0, 0.5], ["Ga", "6c", 0, 0, 0.1315], ["Ga", "6c", 0, 0, 0.401]], "relaxed_in": "r²SCAN", "starting_structure": "a calculated one from the Alexandria database"}, "ground_state": {"method": "r²SCAN", "program": "our DFT code", "energy_above_hull_meV_per_atom": 75, "magnetic_order": "none"}, "run_times": {"this_property": ["Our DFT code, r²SCAN single point with Bader charges (8 atoms, 722 k-points): 20 s on 4 vCPUs (AMD EPYC)."]}}